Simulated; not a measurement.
{"material": "amorphous SiO₂/largely crystalline HfO₂ with an oxide layer of 75% Ag and 25% C", "family": "dipole layers between amorphous silica and largely crystalline hafnia", "design": {"dopant": "C", "codopant": "Ag", "share": 75}, "added_cations_1e14_per_cm2": {"Ag": 5.44, "C": 1.81}, "method": "Learned potentials made this structure. NEP89 quenched the two films, and PET-MAD relaxed them, and then, with every mass set to 25 u, melted the middle of the stack at 5000 K, held it at 3200 K for 4.5 ps, cooled it to 1400 K in 9 ps and then to 100 K, and relaxed it. r²SCAN at 500 eV (PAW, Γ point, dipole correction) then relaxed it for up to 12 steps, towards 0.12 eV/Å. Atoms tagged 0 stayed where the potentials put them, and those tagged 2 moved as one body. The undoped stacks' and crystalline oxides' values were calculated beforehand in the DFT code, with the same PAW files. A threshold shift is the vacuum step of a blank, which is the same stack with a layer of HfO₂, less this stack's. In trials with C alone, no chain of bonds joined the silica to the hafnia in 12 of 16 cells. The shift of such a cell is that of two separate faces with the oxide between them, and not of a bonded gate stack. About half of the carbon was free CO₂.", "check_against_measurements": "This method missed its check: for six elements, differences between mean shifts were 0.32 V off, where 0.25 was allowed and predicting no change gives 0.44. That supports a large change's direction, and not its size. The other quantities are unchecked. No measured shift was compared for Ag. No measured shift was compared for C.", "limits": "There is no silicon channel, gate metal or fixed charge, and the layer was put at the interface by hand. The potentials have no explicit long-range electrostatics. PET-MAD's energies favour large dipoles more than r²SCAN's do, so it probably exaggerates differences between layers. The slab's free faces can set its gap. The melt's height is fixed by an assumed volume for each oxide, which the added thickness mostly repeats.", "note": "This is one small glass. Its step scatters from glass to glass by 0.6 to 1.2 V, depending on the layer, so only the mean of many is a prediction. A state's shares are as the DFT code divides it among the atoms, and another division would give other shares.", "zero_of_the_shifts": "The blank only adds HfO₂ to HfO₂, which should shift nothing, yet its vacuum step lies 0.26 ± 0.05 V from that of the stack with no layer, for an unknown cause. So the zero of these shifts is unsure by about that much, and those from the blank were mostly more negative than the measured ones.", "threshold_shift_of_all_cells_V": {"mean": -0.906, "standard_error": 0.093, "cells": 125, "mean_from_the_stack_with_no_layer": -0.631}, "r2SCAN": {"vacuum_step_hafnia_less_silica_eV": 0.781, "slab_gap_eV": 2.453, "highest_filled_state_shares": {"O": 0.56, "Si": 0.0, "Hf": 0.03, "Ag": 0.41, "C": 0.0}, "lowest_empty_state_shares": {"O": 0.55, "Si": 0.13, "Hf": 0.02, "Ag": 0.29, "C": 0.01}, "threshold_shift_V": -1.836, "largest_force_left_eV_per_angstrom": 0.075, "dopants": {"Ag": {"effective_coordination_number": 3.56, "oxygen_bond_angstrom": 2.344, "share_of_its_oxygens_on_Si": 0.17, "share_of_its_oxygens_on_Hf": 0.72}, "C": {"effective_coordination_number": 2.95, "oxygen_bond_angstrom": 1.285, "share_of_its_oxygens_on_Si": 0.0, "share_of_its_oxygens_on_Hf": 0.67}}, "Si_O_Si_bridges": 48, "oxygens_on_one_Si": 0, "O_O_bonds": 0}, "structure_from_the_learned_potentials": {"cell_angstrom": [10.5, 10.5, 29.0], "elements": "O Si O O O Si Si Si Si O O Si O O Si O O Si O O O Si O O O O O Si Si Si O O O O O Si O Si O Si O O O Si Si O O O Si Si O O Si O Si O O O O O O Si O O Si O O O O O O Si Hf O O Hf O Hf O Hf O O Hf O Hf O O O O O Hf Hf Hf O O Hf O O O Hf O Hf O Hf O O O O Hf Hf Hf Hf O Hf O O O Hf O O O O O Hf O Hf O O O O Hf O O O O Hf O O O O O Hf O O Ag Ag O O O Ag C O Ag Ag O O C O Ag", "tags": "000101101000011110101101111000110100010111000001100111101000011001010111222211211122221111112221221122221111221112222112212122111112211121222211111111111111111", "positions_angstrom": [[9.705, 2.914, 5.256], [5.353, 4.503, 6.667], [2.316, 9.972, 5.781], [6.135, 3.722, 10.594], [0.91, 6.389, 7.596], [9.212, 6.26, 11.783], [5.265, 10.444, 11.677], [0.956, 6.766, 5.997], [1.623, 7.015, 11.646], [6.154, 0.969, 7.862], [7.594, 1.298, 5.694], [10.492, 2.656, 8.406], [0.578, 3.699, 7.311], [7.653, 8.624, 10.268], [4.929, 2.653, 10.856], [1.537, 7.214, 10.037], [2.202, 10.063, 10.148], [9.18, 1.547, 6.032], [5.286, 10.093, 10.083], [6.654, 5.392, 6.287], [1.066, 3.684, 11.644], [2.304, 9.877, 11.755], [1.204, 1.643, 8.784], [1.003, 0.186, 12.359], [8.126, 7.293, 12.467], [5.604, 1.54, 11.831], [9.066, 4.612, 11.991], [7.882, 5.614, 7.293], [3.874, 9.891, 6.317], [2.011, 6.292, 8.782], [0.178, 6.679, 12.281], [6.422, 6.277, 9.945], [5.508, 2.968, 6.15], [2.615, 5.759, 11.968], [10.183, 0.298, 5.683], [0.75, 9.684, 6.246], [4.953, 0.424, 5.614], [7.745, 7.181, 9.554], [9.308, 1.839, 7.631], [2.41, 4.384, 11.091], [10.152, 0.056, 10.127], [3.667, 3.453, 11.462], [0.666, 5.363, 5.174], [6.073, 1.426, 6.296], [3.725, 6.947, 6.479], [9.153, 5.271, 6.448], [5.13, 4.514, 8.288], [2.263, 4.83, 9.523], [10.011, 3.4, 11.33], [10.303, 4.247, 5.989], [4.221, 5.457, 6.022], [9.878, 3.36, 9.724], [0.993, 0.084, 9.19], [8.924, 9.86, 12.305], [6.315, 4.754, 9.368], [3.804, 10.355, 7.881], [9.556, 1.955, 11.927], [2.442, 7.147, 5.543], [4.506, 8.368, 6.242], [0.769, 9.697, 7.879], [0.193, 8.203, 5.78], [7.75, 8.809, 11.897], [6.338, 9.454, 12.386], [7.91, 7.113, 7.943], [4.909, 0.551, 8.831], [2.184, 8.36, 12.286], [7.689, 4.542, 8.514], [4.385, 1.934, 9.516], [3.37, 6.848, 8.076], [3.757, 10.336, 12.269], [9.074, 6.474, 10.187], [10.001, 0.401, 11.702], [0.89, 6.565, 23.387], [0.881, 2.562, 21.819], [0.889, 5.088, 22.004], [4.388, 1.311, 23.4], [8.243, 0.853, 18.562], [2.54, 10.205, 18.455], [2.639, 5.414, 23.82], [1.036, 2.454, 19.656], [5.946, 6.572, 19.935], [0.844, 2.475, 14.799], [6.137, 3.974, 22.293], [6.14, 0.162, 23.826], [0.886, 1.307, 23.399], [7.886, 10.341, 22.005], [6.1, 9.062, 20.179], [7.173, 3.405, 17.791], [2.938, 1.306, 19.574], [2.413, 0.817, 16.81], [2.89, 4.977, 18.187], [4.476, 2.558, 19.745], [7.888, 6.563, 23.39], [4.384, 7.811, 21.812], [0.888, 10.343, 21.998], [9.548, 9.874, 18.369], [2.636, 2.604, 23.774], [7.883, 2.564, 21.814], [5.616, 0.935, 17.03], [5.855, 2.658, 16.138], [6.14, 7.854, 23.767], [7.887, 1.312, 23.398], [4.389, 10.339, 22.011], [2.638, 3.972, 22.298], [9.664, 3.266, 20.004], [4.512, 6.25, 17.973], [1.063, 8.724, 17.794], [10.035, 9.325, 16.348], [6.137, 9.226, 22.295], [9.637, 9.228, 22.284], [7.686, 7.658, 19.761], [6.34, 5.255, 18.398], [6.038, 1.293, 19.751], [4.388, 6.558, 23.395], [2.631, 7.856, 23.765], [9.63, 2.608, 23.776], [7.883, 7.814, 21.805], [2.265, 2.734, 16.072], [2.748, 9.086, 20.189], [9.639, 5.419, 23.818], [4.387, 5.087, 22.004], [2.703, 3.806, 20.148], [9.638, 7.859, 23.755], [4.168, 7.646, 19.62], [4.384, 2.56, 21.814], [2.636, 9.225, 22.29], [5.386, 6.86, 14.96], [7.226, 2.158, 14.871], [4.507, 3.643, 18.029], [9.467, 8.846, 20.064], [7.782, 2.574, 19.532], [9.639, 0.164, 23.815], [6.138, 5.412, 23.818], [8.197, 5.972, 18.92], [1.461, 8.454, 15.59], [6.216, 10.234, 18.43], [2.633, 0.162, 23.819], [2.466, 6.522, 19.367], [7.887, 5.091, 22.002], [0.89, 7.813, 21.801], [6.135, 2.605, 23.769], [9.636, 3.976, 22.299], [6.187, 3.854, 20.159], [2.506, 4.86, 16.246], [1.232, 0.243, 14.75], [3.617, 5.042, 14.251], [1.448, 3.343, 17.95], [0.537, 0.619, 18.964], [7.704, 8.862, 18.073], [3.474, 7.481, 16.009], [0.703, 8.797, 16.52], [6.786, 6.157, 16.569], [0.28, 6.693, 19.799], [9.289, 2.3, 15.0], [4.065, 2.667, 15.229], [4.356, 9.189, 18.168], [6.019, 5.946, 15.557], [5.895, 4.703, 15.161], [7.235, 3.6, 13.249]]}, "structure_after_r2SCAN": {"cell_angstrom": [10.5, 10.5, 29.0], "elements": "O Si O O O Si Si Si Si O O Si O O Si O O Si O O O Si O O O O O Si Si Si O O O O O Si O Si O Si O O O Si Si O O O Si Si O O Si O Si O O O O O O Si O O Si O O O O O O Si Hf O O Hf O Hf O Hf O O Hf O Hf O O O O O Hf Hf Hf O O Hf O O O Hf O Hf O Hf O O O O Hf Hf Hf Hf O Hf O O O Hf O O O O O Hf O Hf O O O O Hf O O O O Hf O O O O O Hf O O Ag Ag O O O Ag C O Ag Ag O O C O Ag", "tags": "000101101000011110101101111000110100010111000001100111101000011001010111222211211122221111112221221122221111221112222112212122111112211121222211111111111111111", "positions_angstrom": [[9.705, 2.914, 5.256], [5.353, 4.503, 6.667], [2.316, 9.972, 5.781], [6.13, 3.722, 10.584], [0.91, 6.389, 7.596], [9.216, 6.265, 11.779], [5.26, 10.445, 11.679], [0.956, 6.766, 5.997], [1.622, 7.04, 11.623], [6.154, 0.969, 7.862], [7.594, 1.298, 5.694], [10.492, 2.656, 8.406], [0.578, 3.699, 7.311], [7.652, 8.631, 10.264], [4.93, 2.652, 10.853], [1.532, 7.237, 10.011], [2.202, 10.082, 10.156], [9.18, 1.547, 6.032], [5.281, 10.091, 10.076], [6.654, 5.392, 6.287], [1.067, 3.683, 11.619], [2.295, 9.904, 11.776], [1.204, 1.643, 8.784], [0.993, 0.207, 12.365], [8.116, 7.289, 12.453], [5.605, 1.536, 11.809], [9.075, 4.626, 11.974], [7.882, 5.614, 7.293], [3.874, 9.891, 6.317], [2.011, 6.292, 8.782], [0.18, 6.705, 12.252], [6.421, 6.281, 9.934], [5.508, 2.968, 6.15], [2.616, 5.785, 11.922], [10.183, 0.298, 5.683], [0.75, 9.684, 6.246], [4.953, 0.424, 5.614], [7.747, 7.188, 9.559], [9.308, 1.839, 7.631], [2.409, 4.394, 11.085], [10.147, 0.048, 10.125], [3.664, 3.459, 11.428], [0.666, 5.363, 5.174], [6.073, 1.426, 6.296], [3.725, 6.947, 6.479], [9.153, 5.271, 6.448], [5.13, 4.514, 8.288], [2.256, 4.832, 9.505], [10.004, 3.403, 11.339], [10.303, 4.247, 5.989], [4.221, 5.457, 6.022], [9.879, 3.363, 9.718], [0.99, 0.084, 9.203], [8.919, 9.858, 12.294], [6.315, 4.754, 9.373], [3.804, 10.355, 7.881], [9.543, 1.954, 11.9], [2.442, 7.147, 5.543], [4.506, 8.368, 6.242], [0.769, 9.697, 7.879], [0.193, 8.203, 5.78], [7.743, 8.809, 11.899], [6.33, 9.449, 12.375], [7.91, 7.113, 7.943], [4.909, 0.551, 8.831], [2.185, 8.377, 12.268], [7.689, 4.542, 8.514], [4.39, 1.937, 9.5], [3.37, 6.848, 8.076], [3.752, 10.358, 12.267], [9.074, 6.476, 10.178], [9.998, 0.404, 11.706], [0.422, 6.896, 23.359], [0.414, 2.894, 21.791], [0.422, 5.419, 21.975], [3.92, 1.642, 23.372], [7.79, 1.16, 18.568], [2.074, 10.539, 18.422], [2.172, 5.745, 23.791], [0.57, 2.771, 19.624], [5.475, 6.901, 19.915], [0.44, 2.882, 14.677], [5.669, 4.305, 22.265], [5.672, 0.493, 23.798], [0.418, 1.638, 23.371], [7.418, 10.672, 21.977], [5.633, 9.389, 20.135], [6.703, 3.723, 17.758], [2.489, 1.637, 19.513], [1.921, 1.136, 16.745], [2.423, 5.299, 18.171], [4.005, 2.901, 19.732], [7.42, 6.894, 23.362], [3.916, 8.142, 21.784], [0.42, 10.674, 21.97], [9.096, 10.181, 18.328], [2.169, 2.935, 23.746], [7.415, 2.895, 21.786], [5.205, 1.209, 16.932], [5.463, 2.956, 16.121], [5.672, 8.185, 23.739], [7.419, 1.643, 23.37], [3.921, 10.67, 21.982], [2.17, 4.303, 22.27], [9.198, 3.566, 19.958], [4.048, 6.587, 17.931], [0.607, 9.033, 17.761], [9.608, 9.636, 16.285], [5.67, 9.557, 22.267], [9.169, 9.559, 22.256], [7.219, 7.986, 19.737], [5.868, 5.586, 18.39], [5.55, 1.626, 19.684], [3.92, 6.89, 23.366], [2.164, 8.188, 23.736], [9.162, 2.939, 23.748], [7.416, 8.145, 21.777], [1.822, 3.064, 16.031], [2.288, 9.425, 20.143], [9.171, 5.75, 23.789], [3.919, 5.418, 21.976], [2.231, 4.13, 20.112], [9.17, 8.19, 23.726], [3.709, 7.987, 19.604], [3.916, 2.891, 21.786], [2.168, 9.556, 22.262], [5.01, 7.129, 14.853], [6.845, 2.448, 14.857], [4.049, 3.977, 18.005], [9.014, 9.167, 20.023], [7.319, 2.89, 19.506], [9.171, 0.495, 23.787], [5.67, 5.743, 23.79], [7.714, 6.294, 18.899], [1.054, 8.754, 15.567], [5.77, 10.558, 18.393], [2.165, 0.493, 23.79], [2.033, 6.834, 19.383], [7.419, 5.422, 21.974], [0.422, 8.144, 21.773], [5.667, 2.936, 23.74], [9.168, 4.307, 22.27], [5.723, 4.184, 20.124], [2.013, 5.194, 16.235], [0.494, 0.634, 14.817], [3.217, 5.465, 14.395], [1.005, 3.631, 17.908], [0.077, 0.935, 18.926], [7.254, 9.178, 18.037], [3.19, 7.95, 16.093], [0.283, 9.104, 16.481], [6.331, 6.485, 16.548], [-0.137, 7.086, 19.751], [8.901, 2.617, 14.918], [3.651, 3.058, 15.245], [3.893, 9.52, 18.118], [5.665, 6.249, 15.483], [5.647, 5.004, 15.055], [7.07, 4.106, 13.402]]}, "run_times": ["melt and quench of 2 cells with the learned potential PET-MAD, 64 runs (159 atoms): 2,135 to 7,452 s each on 4 vCPUs (AMD EPYC, Intel Xeon).", "r²SCAN relaxation, 126 runs (159 atoms): 114 to 886 s each on 16 vCPUs (AMD EPYC, Intel Xeon).", "HSE06 single point, 4 runs (159 atoms): 567 to 666 s each on 16 vCPUs (AMD EPYC, Intel Xeon)."]}